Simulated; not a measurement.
{"formula": "C9H14GdN3O10", "space_group": "P-1", "property": "refractive index and optical absorption", "method": {"name": "r²SCAN+rVV10 by independent particles, moved to HSE06's gap, without excitons, local fields, phonons or spin–orbit coupling", "program": "dft", "known_error": "We have no test on magnets, and in our tests on 54 other crystals with direct gaps over 1.2 eV, it missed the refractive index measured below the gap by 3% on average."}, "notes": ["The onsets share the error of HSE06's gap. In our tests on 19 crystals other than halides to which it gave over 6 eV, HSE06 missed the measured gap, mostly an edge of absorption, by 0.65 eV on average, and was usually too narrow.", "Coordinates of k are in the reciprocal axes of the conventional cell.", "The remaining notes are on the crystal's structure and ground state.", "The gap in r²SCAN+rVV10 is typically 20 to 30% too narrow, by our tests.", "r²SCAN+rVV10 can choose the wrong magnetic order, or give one to a crystal that really has none."], "caution": "The crystal's structure or ground state is in some doubt; see the notes after the results.", "values": {"refractive_index_at_long_wavelengths": 1.63, "electronic_permittivity": 2.66, "refractive_index_at_589_nm": 1.65, "refractive_index_at_589_nm_by_polarisation": {"at 35° from a": 1.58, "at 49° from b": 1.65, "at 40° from c": 1.72}, "birefringence_at_long_wavelengths": 0.13, "birefringence_at_589_nm": 0.138, "abbe_number": 53, "onset_of_direct_absorption_at_1_per_μm_eV": 6.37, "onset_above_band_gap_eV": 0.08, "onset_of_direct_absorption_at_10_per_μm_eV": 6.78, "direct_absorption_at_589_nm_per_μm": 0, "efficiency_of_an_ideal_solar_cell_0.5_μm_thick_by_direct_absorption_percent": 0.0}, "structure": {"cell": {"a": 8.143, "b": 8.801, "c": 10.502, "alpha": 82.21, "beta": 71.88, "gamma": 71.24}, "sites": [["N", "2i", 0.2106, 0.2309, 0.0767], ["N", "2i", 0.2226, 0.119, 0.2907], ["N", "2i", 0.2812, 0.3666, 0.2179], ["H", "2i", 0.0644, 0.5767, 0.3893], ["H", "2i", 0.0882, 0.6985, 0.2434], ["H", "2i", 0.0804, 0.1548, 0.9693], ["H", "2i", 0.1259, 0.3401, 0.9111], ["H", "2i", 0.252, 0.7756, 0.7659], ["H", "2i", 0.2443, 0.8506, 0.9915], ["H", "2i", 0.2633, 0.6591, 0.6563], ["H", "2i", 0.2826, 0.6707, 0.966], ["H", "2i", 0.2783, 0.4084, 0.5552], ["H", "2i", 0.4088, 0.5444, 0.1545], ["H", "2i", 0.4167, 0.4524, 0.3137], ["H", "2i", 0.4193, 0.0163, 0.8944], ["H", "2i", 0.4229, 0.3956, 0.6244], ["H", "2i", 0.4532, 0.1984, 0.8183], ["Gd", "2i", 0.2483, 0.9887, 0.5115], ["C", "2i", 0.1604, 0.6301, 0.3147], ["C", "2i", 0.1805, 0.2188, 0.949], ["C", "2i", 0.1943, 0.7476, 0.3856], ["C", "2i", 0.2102, 0.0993, 0.1691], ["C", "2i", 0.2558, 0.3623, 0.0948], ["C", "2i", 0.253, 0.2502, 0.3166], ["C", "2i", 0.3198, 0.0902, 0.7283], ["C", "2i", 0.3302, 0.5007, 0.2479], ["C", "2i", 0.3551, 0.1308, 0.8491], ["O", "2i", 0.0602, 0.8569, 0.4507], ["O", "2i", 0.1626, 0.1003, 0.7293], ["O", "2i", 0.1983, 0.9749, 0.1374], ["O", "2i", 0.2503, 0.7701, 0.6732], ["O", "2i", 0.2605, 0.2645, 0.4323], ["O", "2i", 0.2718, 0.4685, 0.0076], ["O", "2i", 0.2926, 0.773, 0.9212], ["O", "2i", 0.2989, 0.4553, 0.6253], ["O", "2i", 0.3512, 0.7404, 0.3853], ["O", "2i", 0.451, 0.039, 0.624]], "relaxed_in": "r²SCAN+rVV10", "starting_structure": "a measured one from the Crystallography Open Database"}, "ground_state": {"method": "r²SCAN+rVV10", "program": "dft", "energy_above_hull_meV_per_atom": 104, "magnetic_order": "ferromagnetic", "kind_of_order_is_decided_in_this_method": false}, "notes_on_the_results": {"notes": ["Every transition is moved up by 1.48 eV, which makes the least direct gap 6.35 eV, as in HSE06. The band gap in HSE06 is 6.28 eV, and without phonons nothing is absorbed between the two.", "The transition across r²SCAN+rVV10's least direct gap, at a point near k = (0.4, 0.32, −0.17), is weak: its Kane energy 2|p|²/m is 0.07 eV, as a mean over polarisations. That is summed over the 3 transitions within about 0.03 eV of the lowest. The first transition at that point whose mean Kane energy is 1 eV or more lies 0.54 eV higher.", "Some polarisation reaches 1 per μm at 6.35 eV, and at 6.46 eV all of them do, a spread of 0.10 eV. The first polarisation lies at 43° from b and the last at 38° from a, 84° apart.", "Up to 13 eV, the mean ε₂, smoothed by 0.1 eV, has peaks of 3.0 at 7.2 eV and 1.9 at 11.6 eV.", "In a magnet one shift for all transitions is crude, and those within an ion's own shell, which colour many such crystals, are missing. Local fields, which are strong in a molecule or a molecular ion, would lower the index most along its bonds, and can halve the birefringence, though they hardly changed a carbonate's. r²SCAN+rVV10 misplaces the f levels of Gd, so the transitions from or to them are unreliable.", "The remaining notes are on the crystal's structure and ground state.", "The magnetic order is undecided, since the lowest states are too close to rank with confidence."]}, "run_times": {"this_property": ["HSE06 single point with band energies (74 atoms, 12 k-points, bands at 8 k-points, spin-polarised): 85 s on 32 vCPUs (AMD EPYC).", "r²SCAN+rVV10 single point with independent-particle optics (74 atoms, 80 k-points, 344 bands, k·p interpolation between the k-points, spin-polarised): 4.2 min on 16 vCPUs (AMD EPYC).", "r²SCAN+rVV10 single point with independent-particle optics (74 atoms, 80 k-points, 1 k-point for the optics, 141 empty bands, spin-polarised): 4.3 min on 16 vCPUs (AMD EPYC).", "Together these used 3.0 vCPU-hours."]}}